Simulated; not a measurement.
{"formula": "HfFe4Zn", "space_group": "F-43m", "property": "Bader charges", "method": {"name": "r²SCAN, with Bader's analysis of the density", "program": "our DFT code", "known_error": "In our tests on over 100 crystals, our DFT code's and VASP's mean charges of an element differed by 0.01 e in the median, and by about 0.3 e at most, in perchlorates, where our DFT code's match a calculation with all the electrons."}, "notes": ["A Bader charge is not an oxidation state: in a salt it's usually smaller, and in an alloy it also counts how the atoms share the space.", "Our own script averages the atoms' charges, and gives any maximum of the density on a bond between two like atoms of a non-metal or metalloid to those atoms.", "Electrons between the atoms, as in an electride, count as an atom's unless the density has a maximum there.", "The values leave out spin–orbit coupling.", "The remaining notes are on the crystal's structure and ground state.", "r²SCAN puts the magnetic metals Cr, Fe and Co too low in energy beside many of their compounds, so one that has been made can seem unstable, most of all where that element is among its competing phases.", "r²SCAN can give a metal moments that are too large, or that the real one lacks, and can choose the wrong order."], "values": {"mean_charges_e": {"Hf": 1.47, "Fe": -0.36, "Zn": -0.05}, "mean_basin_volumes_Å3": {"Hf": 13.8, "Fe": 13.4, "Zn": 14.1}}, "structure": {"cell": {"a": 6.882}, "sites": [["Hf", "4a", 0, 0, 0], ["Fe", "16e", 0.6255, 0.6255, 0.6255], ["Zn", "4c", 0.25, 0.25, 0.25]], "relaxed_in": "r²SCAN", "starting_structure": "a calculated one from the Alexandria database"}, "ground_state": {"method": "r²SCAN", "program": "our DFT code", "energy_above_hull_meV_per_atom": 86, "magnetic_order": "ferrimagnetic"}, "run_times": {"this_property": ["Our DFT code, r²SCAN single point with Bader charges (6 atoms, 10×10×10 k-mesh, spin-polarised): 42 s on 4 vCPUs (AMD EPYC)."]}}